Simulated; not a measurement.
{"material": "amorphous InGaZnO₄", "defect": "Ir in place of In", "method": "These results are calculated by density functional theory, in the hybrid HSE06 unless a key names another functional. The film is modelled by 6 periodic cells, with no surface, which were chosen from 8 for a low energy and a wide gap. First the learned potential PET-MAD-S 1.6 quenched them from the melt at about 60 K/ps, with springs to keep hot anions from pairing. r²SCAN then aged each by keeping whichever of over 100 local disturbances lowered it, and r²SCAN+rVV10 relaxed it to zero stress. Plain r²SCAN then relaxed its atoms once more. Each site is a random In atom of a cell. The film only relaxes about the defect, and isn't melted or annealed with it, so an impurity that was there during growth may be bonded otherwise. Our plane-wave PAW DFT code relaxed each charge at fixed volume and spin, first in r²SCAN (500 eV) from distorted starts and from the neighbouring charges' structures, and then in HSE06 (450 eV) from the best of those, at the k-point (¼, ¼, ¼), with Γ too for the band edges. Spin–orbit coupling and zero-point motion are left out. Charged cells have Kumagai and Oba's correction, and vertical levels that of Gake et al., both in our own code, with the film's dielectric constants from perturbation theory in r²SCAN, at Γ in one to three of its cells.", "known_error": "In our tests, mostly on vacancies, H and main-group guests in oxides and nitrides, a site's thermodynamic level in HSE06 moved by 0.05 eV in VASP at the same structures (root mean square), by 0.2 in a cell four times as large, and by 0.2 with 60% more starts, which moved a mean of six sites by 0.1. Most hardly moved, and a few by 1 eV or more. Those starts moved HSE06's vertical levels by 0.4 eV, and formation energies in both HSE06 and r²SCAN by 0.2, apart from two sites in Si₃N₄. Where we compared them, HSE06's gaps of such cells lay from about 1.5 eV under measured ones (SiO₂ and AlN) to about 1 over (Nb₂O₅), so whether a level near an edge is in a real film's gap isn't settled.", "check_against_measurements": "In HSE06, eleven vertical levels in amorphous oxides were 0.9 eV from measured absorption, photoemission and detrapping energies (root mean square), which misses our bar of 0.6, though an absorption also has the attraction that these leave out. The error in a change was 1.2 eV, against 2.1 for predicting none. HSE06's thermodynamic levels in two silicate glasses failed against redox potentials in melts: under 80% of pairs were in order, and changes were worse than predicting none. A melt compensates each charge and these cells don't, and the errors follow the defect's charge, by about 1 eV for each unit.", "definitions": "A level is the Fermi level at which two relaxed charges are equal in energy, whatever barrier lies between them. A vertical level keeps the atoms of its first charge, and has no attraction between electron and hole. Each method's edges are its own highest filled and lowest empty levels of the same cell with nothing added. They can be tail states, and they and the film's own traps can lie on the miscoordinated atoms that a fast quench leaves. U is the level at which a charge gains an electron less that at which it loses one. It is given only at sites where every carrier is on or beside the defect, and the spin on the Ir changes in both steps with no bond between anions made or broken, so its mean needn't be the difference of the mean levels. A carrier counts as spread if under about half of it lies in a sphere of 15 atoms' volume. So small a cell can't hold a shallow, hydrogen-like state. A state with no unpaired electron is spin-restricted. Each method has its own state of each charge, which is the lowest that it found, except that one with a spread carrier has to be 0.7 eV lower to count, and one with a carrier trapped elsewhere 0.5 eV. Charges that weren't tried can be lower, as the film itself can trap further carriers. A bond is any contact within 0.45 Å of the covalent radii's sum that no third atom bridges at over 80°. Formation energies have the Fermi level at the method's own valence edge, and exchange atoms with fcc Ir and tetragonal In. They leave out what the glass itself gained, where undoing the defect shows a gain. If the Ir held all the change, its formal valence would be the charge plus 3.", "charges_tried": ["+2", "+1", "0", "−1", "−2"], "sites": 6, "levels": [{"charges": "+2/+1", "above_valence_edge_in_hse06_ev": {"mean": 1.27, "standard_deviation": 0.26, "sites": 6}, "below_conduction_edge_in_hse06_ev": {"mean": 1.42, "standard_deviation": 0.26, "sites": 6}, "above_valence_edge_by_site_in_hse06_ev": [1.42, 1.68, 1.27, 1.19, 0.89, 1.19], "above_valence_edge_in_r2scan_ev": {"mean": 0.6, "standard_deviation": 0.26, "sites": 6}}, {"charges": "+1/0", "above_valence_edge_in_hse06_ev": {"mean": 2.15, "standard_deviation": 0.32, "sites": 6}, "below_conduction_edge_in_hse06_ev": {"mean": 0.54, "standard_deviation": 0.31, "sites": 6}, "above_valence_edge_by_site_in_hse06_ev": [2.27, 2.56, 2.26, 1.9, 1.64, 2.25], "above_valence_edge_in_r2scan_ev": {"mean": 1.4, "standard_deviation": 0.29, "sites": 6}}, {"charges": "0/−1", "above_valence_edge_in_hse06_ev": {"mean": 3.4, "standard_deviation": 0.48, "sites": 4}, "below_conduction_edge_in_hse06_ev": {"mean": -0.73, "standard_deviation": 0.42, "sites": 4}, "above_valence_edge_by_site_in_hse06_ev": [null, 3.51, null, 3.11, 2.94, 4.02], "above_valence_edge_in_r2scan_ev": {"mean": 2.43, "standard_deviation": 0.39, "sites": 4}, "notes_on_hse06": ["At 4 of the 6 sites it lies above the conduction edge, so charge −1 is at best metastable.", "At 2 of the 6 sites there is no value, as a carrier is spread over the cell at charge −1."]}, {"charges": "−1/−2", "above_valence_edge_in_hse06_ev": {"mean": 3.46, "standard_deviation": 0.31, "sites": 4}, "below_conduction_edge_in_hse06_ev": {"mean": -0.79, "standard_deviation": 0.23, "sites": 4}, "above_valence_edge_by_site_in_hse06_ev": [null, 3.64, null, 3.73, 3.05, 3.42], "above_valence_edge_in_r2scan_ev": {"mean": 2.56, "standard_deviation": 0.33, "sites": 4}, "notes_on_hse06": ["At 4 of the 6 sites it lies above the conduction edge, so charge −2 is at best metastable.", "At 2 of the 6 sites there is no value, as a carrier is spread over the cell at charge −1 and −2."]}, {"charges": "0/−2", "above_valence_edge_in_hse06_ev": {"mean": 3.43, "standard_deviation": 0.31, "sites": 4}, "below_conduction_edge_in_hse06_ev": {"mean": -0.76, "standard_deviation": 0.23, "sites": 4}, "above_valence_edge_by_site_in_hse06_ev": [null, 3.58, null, 3.42, 2.99, 3.72], "above_valence_edge_in_r2scan_ev": {"mean": 2.49, "standard_deviation": 0.28, "sites": 4}, "notes_on_hse06": ["At 4 of the 6 sites it lies above the conduction edge, so charge −2 is at best metastable.", "At 2 of the 6 sites there is no value, as a carrier is spread over the cell at charge −2."]}], "vertical_levels": [{"from_charge": "+2", "to_charge": "+1", "above_valence_edge_in_hse06_ev": {"mean": 2.22, "standard_deviation": 0.34, "sites": 6}, "below_conduction_edge_in_hse06_ev": {"mean": 0.47, "standard_deviation": 0.3, "sites": 6}, "above_valence_edge_by_site_in_hse06_ev": [2.25, 2.51, 2.17, 2.67, 1.71, 2.05]}, {"from_charge": "+1", "to_charge": "+2", "above_valence_edge_in_hse06_ev": {"mean": 0.38, "standard_deviation": 0.31, "sites": 6}, "below_conduction_edge_in_hse06_ev": {"mean": 2.31, "standard_deviation": 0.32, "sites": 6}, "above_valence_edge_by_site_in_hse06_ev": [0.56, 0.86, 0.4, 0.09, 0.02, 0.37]}, {"from_charge": "+1", "to_charge": "0", "above_valence_edge_in_hse06_ev": {"mean": 3.03, "standard_deviation": 0.26, "sites": 5}, "below_conduction_edge_in_hse06_ev": {"mean": -0.32, "standard_deviation": 0.16, "sites": 5}, "above_valence_edge_by_site_in_hse06_ev": [3.32, null, 3.09, 3.08, 2.6, 3.05], "notes_on_hse06": ["At 5 of the 6 sites it lies within the conduction band.", "At 1 of the 6 sites there is no value, as a carrier lay away from the defect, the orbital nearest the gap wasn't the defect's, the changed state wasn't found on it, or a calculation failed. The mean leaves such sites out."]}, {"from_charge": "0", "to_charge": "+1", "above_valence_edge_in_hse06_ev": {"mean": 1.23, "standard_deviation": 0.34, "sites": 6}, "below_conduction_edge_in_hse06_ev": {"mean": 1.46, "standard_deviation": 0.31, "sites": 6}, "above_valence_edge_by_site_in_hse06_ev": [1.33, 1.57, 1.41, 0.96, 0.69, 1.44]}, {"from_charge": "−1", "to_charge": "0", "above_valence_edge_in_hse06_ev": {"mean": 1.96, "standard_deviation": 0.21, "sites": 4}, "below_conduction_edge_in_hse06_ev": {"mean": 0.7, "standard_deviation": 0.11, "sites": 4}, "above_valence_edge_by_site_in_hse06_ev": [null, 1.99, null, 2.18, 1.67, 2.01], "notes_on_hse06": ["At 2 of the 6 sites there is no value, as a carrier lay away from the defect, the orbital nearest the gap wasn't the defect's, the changed state wasn't found on it, or a calculation failed. The mean leaves such sites out."]}, {"from_charge": "−2", "to_charge": "−1", "above_valence_edge_in_hse06_ev": {"mean": 2.42, "standard_deviation": 0.36, "sites": 4}, "below_conduction_edge_in_hse06_ev": {"mean": 0.25, "standard_deviation": 0.28, "sites": 4}, "above_valence_edge_by_site_in_hse06_ev": [null, 2.6, null, 2.74, 1.91, 2.41], "notes_on_hse06": ["At 2 of the 6 sites there is no value, as a carrier lay away from the defect, the orbital nearest the gap wasn't the defect's, the changed state wasn't found on it, or a calculation failed. The mean leaves such sites out."]}], "u_by_charge_in_hse06_ev": {"+1": {"mean": 0.87, "standard_deviation": 0.14, "sites": 6}, "0": {"mean": 1.31, "standard_deviation": 0.34, "sites": 4}, "−1": {"mean": 0.06, "standard_deviation": 0.5, "sites": 4}}, "states_in_hse06": [{"charge": "+2", "sites_by_where_its_carriers_lie": {"on or beside the defect": 6}, "sites_where_it_is_the_lowest_of_the_charges_tried_somewhere_in_the_gap": 6, "sites_by_unpaired_electrons": {"2": 6}, "sites_by_element_with_most_spin": {"Ir": 6}, "spin_on_the_added_Ir_where_the_state_has_unpaired_electrons": {"mean": 1.15, "standard_deviation": 0.05, "sites": 6}, "bonds_of_the_added_Ir": {"O": {"mean_number": 5.7, "mean_length_angstrom": 1.96}}, "formation_energy_in_r2scan_ev": {"mean": 1.49, "standard_deviation": 0.53, "sites": 6}}, {"charge": "+1", "sites_by_where_its_carriers_lie": {"on or beside the defect": 6}, "sites_where_it_is_the_lowest_of_the_charges_tried_somewhere_in_the_gap": 6, "sites_by_unpaired_electrons": {"1": 6}, "sites_by_element_with_most_spin": {"Ir": 6}, "spin_on_the_added_Ir_where_the_state_has_unpaired_electrons": {"mean": 0.66, "standard_deviation": 0.04, "sites": 6}, "bonds_of_the_added_Ir": {"O": {"mean_number": 5.5, "mean_length_angstrom": 1.99}, "Zn": {"mean_number": 0.2, "mean_length_angstrom": 2.78}}, "formation_energy_in_r2scan_ev": {"mean": 2.08, "standard_deviation": 0.47, "sites": 6}}, {"charge": "0", "sites_by_where_its_carriers_lie": {"on or beside the defect": 6}, "sites_where_it_is_the_lowest_of_the_charges_tried_somewhere_in_the_gap": 6, "sites_by_unpaired_electrons": {"0": 5, "2": 1}, "sites_by_element_with_most_spin": {"Ir": 1}, "spin_on_the_added_Ir_where_the_state_has_unpaired_electrons": {"mean": 1.34, "sites": 1}, "bonds_of_the_added_Ir": {"O": {"mean_number": 5.5, "mean_length_angstrom": 2.05}, "Zn": {"mean_number": 0.2, "mean_length_angstrom": 2.76}}, "formation_energy_in_r2scan_ev": {"mean": 3.48, "standard_deviation": 0.5, "sites": 6}}, {"charge": "−1", "sites_by_where_its_carriers_lie": {"on or beside the defect": 4, "some spread over the cell": 2}, "sites_where_it_is_the_lowest_of_the_charges_tried_somewhere_in_the_gap": 0, "sites_by_unpaired_electrons": {"1": 4}, "sites_by_element_with_most_spin": {"Ir": 4}, "spin_on_the_added_Ir_where_the_state_has_unpaired_electrons": {"mean": 0.73, "standard_deviation": 0.06, "sites": 4}, "bonds_of_the_added_Ir": {"O": {"mean_number": 4.5, "mean_length_angstrom": 2.07}, "Zn": {"mean_number": 0.2, "mean_length_angstrom": 2.6}, "In": {"mean_number": 0.2, "mean_length_angstrom": 3.18}}, "formation_energy_in_r2scan_ev": {"mean": 5.94, "standard_deviation": 0.67, "sites": 4}}, {"charge": "−2", "sites_by_where_its_carriers_lie": {"on or beside the defect": 4, "some spread over the cell": 2}, "sites_where_it_is_the_lowest_of_the_charges_tried_somewhere_in_the_gap": 0, "sites_by_unpaired_electrons": {"0": 4}, "bonds_of_the_added_Ir": {"O": {"mean_number": 4.2, "mean_length_angstrom": 2.11}, "Zn": {"mean_number": 0.8, "mean_length_angstrom": 2.68}, "In": {"mean_number": 0.2, "mean_length_angstrom": 2.71}}, "formation_energy_in_r2scan_ev": {"mean": 8.5, "standard_deviation": 0.62, "sites": 4}}], "film": {"cells": 6, "atoms_in_a_cell": {"Ga": 15, "In": 15, "O": 60, "Zn": 15}, "atoms_of_all_its_cells_by_number_of_bonds_in_r2scan": {"Ga": {"4": 48, "5": 37, "6": 5}, "In": {"5": 43, "6": 47}, "O": {"2": 1, "3": 147, "4": 210, "5": 2}, "Zn": {"3": 1, "4": 60, "5": 28, "6": 1}}, "density_in_r2scan_rvv10_g_per_cm3": 6.09, "static_dielectric_constant_in_r2scan": 12.78, "electronic_dielectric_constant_in_r2scan": 4.14, "gap_in_hse06_ev": 2.69, "gap_in_r2scan_ev": 1.5, "cells_found_to_trap_one_hole_stably_with_nothing_added_in_hse06": "6 of 6", "level_of_that_hole_above_valence_edge_in_hse06_ev": {"mean": 0.62, "standard_deviation": 0.11, "sites": 6}, "cells_found_to_trap_one_electron_stably_with_nothing_added_in_hse06": "0 of 6"}, "run_times": ["a batch of r²SCAN relaxations in our DFT code, 159 runs (105 atoms): 16 to 864 s each on 16 vCPUs (AMD EPYC, Intel Xeon).", "a batch of r²SCAN single points in our DFT code, 6 runs (105 atoms): 10 to 14 s each on 16 vCPUs (AMD EPYC).", "a batch of HSE06 relaxations in our DFT code, 49 runs (105 atoms): 69 to 1,372 s each on 16 vCPUs (AMD EPYC).", "a batch of HSE06 single points in our DFT code, 12 runs (105 atoms): 35 to 2,148 s each on 16 vCPUs (AMD EPYC)."]}